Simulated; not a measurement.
{"formula": "SrNiTiS3", "space_group": "P2_1/m", "property": "orbital make-up of the electronic states", "method": {"name": "r²SCAN, with Löwdin's projections of the states", "program": "our DFT code", "known_error": "In our tests on 61 crystals, our DFT code and VASP agreed within 0.05 eV on a centre and 1 point on a share nine times in ten, but another choice of orbitals often changes a share by 10 to 60% of itself, and typically moves a centre by 0.1 eV, or by 0.3 for an early metal's d and 0.7 for a metal's p."}, "notes": ["Our DFT code projects the states on free atoms' orbitals, made orthogonal by Löwdin's method, and our own script averages over energy, so counts and shares are approximate.", "A shell's centre is the mean energy of the middle 80% of its filled states, over all its element's atoms, and its marks are the means around their 10% and 90% points. Its count includes its share of the bonds, so a formally empty shell has one too.", "Energies are from the valence-band top, and states are counted down to −12 eV, or −17 for Ti 3d and S 3p. A shell may have gaps between its marks, so its centre is a mean and needn't be a level. Weight in a distant band can pull a mark far out, and the centre too.", "The shares of the highest filled and the lowest empty state are means over any states that are degenerate with them. Those within 0.3 eV can differ, since a flatter band nearby can outweigh that state.", "The rest of the states lies in shells that aren't named, such as most elements' outer s, or in no orbital, as between the atoms. Most metals' empty p shells aren't projected on, so their neighbours' counts and shares take in part of that weight.", "The empty d shell of Sr is projected on for the shares, and not for the counts.", "The d shell of Sr is wide enough to take in part of the neighbours' states, so its weight in the filled states can be too high.", "The remaining notes are on the crystal's structure and ground state.", "r²SCAN's large moments can open a gap in a chalcogenide or pnictide of Fe, Co or Ni that is really a metal, as FeSe is, though a real gap may also be over twice as wide.", "r²SCAN can choose the wrong magnetic order, or give one to a crystal that really has none."], "caution": "The crystal's structure or ground state is in some doubt; see the notes after the results.", "structure": {"cell": {"a": 7.673, "b": 3.665, "c": 8.507, "beta": 108.41}, "sites": [["Sr", "2e", 0.2194, 0.25, 0.2523], ["Ni", "2e", 0.0941, 0.25, 0.6012], ["Ti", "2e", 0.6943, 0.25, 0.1725], ["S", "2e", 0.1047, 0.25, 0.8645], ["S", "2e", 0.5429, 0.25, 0.8551], ["S", "2e", 0.7714, 0.25, 0.4632]], "relaxed_in": "r²SCAN", "starting_structure": "a calculated one from the Alexandria database"}, "values": {"filled_shells": {"Ni 3d": {"electrons_per_atom": 8.9, "centre_eV": -1.95, "lower_mark_eV": -4.6, "upper_mark_eV": -0.7}, "Ti 3d": {"electrons_per_atom": 2.7, "centre_eV": -3.19, "lower_mark_eV": null, "upper_mark_eV": -0.6}, "S 3p": {"electrons_per_atom": 4.9, "centre_eV": -4.37, "lower_mark_eV": -6.0, "upper_mark_eV": -2.0}}, "shares_within_0.3_eV_of_the_valence_band_top_percent": {"Ni 3d": 42, "Ti 3d": 32, "S 3p": 19, "Sr 4d": 4, "the rest": 3}, "shares_within_0.3_eV_of_the_conduction_band_bottom_percent": {"Ti 3d": 54, "Ni 3d": 24, "S 3p": 12, "Sr 4d": 5, "the rest": 5}, "shares_of_the_highest_filled_state_percent": {"Ti 3d": 37, "Ni 3d": 37, "S 3p": 20, "Sr 4d": 3, "the rest": 3}, "shares_of_the_lowest_empty_state_percent": {"Ti 3d": 57, "Ni 3d": 17, "S 3p": 10, "Sr 4d": 8, "the rest": 8}}, "ground_state": {"method": "r²SCAN", "program": "our DFT code", "energy_above_hull_meV_per_atom": 22, "magnetic_order": "antiferromagnetic"}, "notes_on_the_results": {"notes": ["Part of Ti 3d lies far down, among the s bands, which pull its lower mark down to −7.8 eV, so that isn't given as a value.", "The remaining notes are on the crystal's structure and ground state.", "DFT often gives a metal weak moments that the real one lacks, so this one's may not be real."]}, "run_times": {"this_property": ["Our DFT code, r²SCAN single point with density of states, 2 runs (24 atoms, 150 k-points, 420-point k-mesh for the density of states, spin-polarised): 2.0 to 2.4 min each on 16 vCPUs (AMD EPYC).", "Of these, the runs added for the analysis of the shells (methods run: r²SCAN) used 31 vCPU-minutes.", "Of these, the runs added for the analysis of the band edges (methods run: r²SCAN) used 38 vCPU-minutes.", "A calculation may also rest on runs that weren't added for it."]}}